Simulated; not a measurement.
{"formula": "C18H18N2O", "space_group": "P-1", "property": "Bader charges", "method": {"name": "r²SCAN+rVV10, with Bader's analysis of the density", "program": "our DFT code", "known_error": "In our tests on over 100 crystals, our DFT code's and VASP's mean charges of an element differed by 0.01 e in the median, and by about 0.3 e at most, in perchlorates, where our DFT code's match a calculation with all the electrons."}, "notes": ["Sites are numbered by element in the order of the structure's list, and are given only where an element's atoms differ by 0.05 e or more.", "A Bader charge is not an oxidation state: in a salt it's usually smaller, and in an alloy it also counts how the atoms share the space.", "Our own script averages the atoms' charges, and gives any maximum of the density on a bond between two like atoms of a non-metal or metalloid to those atoms.", "The remaining notes are on the crystal's structure and ground state.", "In a crystal of molecules, the gap in r²SCAN+rVV10 was typically 35 to 45% narrower than by G₀W₀ in our tests."], "structure": {"cell": {"a": 7.601, "b": 9.343, "c": 10.348, "alpha": 108.51, "beta": 91.97, "gamma": 91.7}, "sites": [["C", "2i", 0.0121, 0.1784, 0.1574], ["C", "2i", 0.0311, 0.0859, 0.239], ["C", "2i", 0.1525, 0.2734, 0.146], ["C", "2i", 0.1711, 0.7511, 0.199], ["C", "2i", 0.1813, 0.3122, 0.6084], ["C", "2i", 0.184, 0.4503, 0.7118], ["C", "2i", 0.1923, 0.0902, 0.3083], ["C", "2i", 0.2145, 0.8403, 0.343], ["C", "2i", 0.267, 0.0397, 0.5286], ["C", "2i", 0.2726, 0.1914, 0.6268], ["C", "2i", 0.2699, 0.7958, 0.4516], ["C", "2i", 0.2771, 0.4715, 0.8351], ["C", "2i", 0.2848, 0.9106, 0.9049], ["C", "2i", 0.3118, 0.2743, 0.2155], ["C", "2i", 0.3003, 0.6401, 0.454], ["C", "2i", 0.3339, 0.1821, 0.2968], ["C", "2i", 0.3672, 0.2144, 0.7513], ["C", "2i", 0.3693, 0.3524, 0.8539], ["H", "2i", 0.0775, 0.984, 0.7466], ["H", "2i", 0.0316, 0.7533, 0.1702], ["H", "2i", 0.1041, 0.2975, 0.5149], ["H", "2i", 0.1099, 0.5417, 0.6973], ["H", "2i", 0.1333, 0.344, 0.0818], ["H", "2i", 0.2458, 0.7928, 0.1291], ["H", "2i", 0.2061, 0.5572, 0.3863], ["H", "2i", 0.2551, 0.0293, 0.9519], ["H", "2i", 0.2028, 0.6338, 0.1828], ["H", "2i", 0.2748, 0.5792, 0.9153], ["H", "2i", 0.3194, 0.8908, 0.7992], ["H", "2i", 0.2884, 0.6347, 0.5571], ["H", "2i", 0.3937, 0.8822, 0.9624], ["H", "2i", 0.4206, 0.348, 0.2067], ["H", "2i", 0.4327, 0.605, 0.4222], ["H", "2i", 0.4579, 0.1792, 0.3505], ["H", "2i", 0.4388, 0.1213, 0.7649], ["H", "2i", 0.4425, 0.367, 0.9495], ["O", "2i", 0.1391, 0.8144, 0.9127], ["N", "2i", 0.2135, 0.9967, 0.3926], ["N", "2i", 0.3006, 0.9191, 0.5649]], "relaxed_in": "r²SCAN+rVV10", "starting_structure": "a measured one from the Crystallography Open Database"}, "values": {"mean_charges_e": {"C": 0.16, "H": 0.05, "O": -1.17, "N": -1.3}, "charges_of_unlike_sites_e": {"C1": 0.52, "C2": -0.01, "C3": -0.03, "C4": 0.01, "C5": -0.03, "C6": -0.04, "C7": 0.34, "C8": 0.36, "C9": 1.02, "C10": 0.0, "C11": 0.49, "C12": -0.06, "C13": 0.43, "C14": -0.04, "C15": -0.01, "C16": -0.02, "C17": -0.03, "C18": -0.05, "H1": 0.1, "H2": 0.04, "H3": 0.06, "H4": 0.05, "H5": 0.06, "H6": 0.04, "H7": 0.02, "H8": 0.05, "H9": 0.03, "H10": 0.06, "H11": 0.08, "H12": 0.03, "H13": 0.03, "H14": 0.05, "H15": 0.03, "H16": 0.11, "H17": 0.06, "H18": 0.03, "N1": -1.33, "N2": -1.27}, "mean_basin_volumes_Å3": {"C": 10.2, "H": 6.7, "O": 13.5, "N": 12.8}}, "ground_state": {"method": "r²SCAN+rVV10", "program": "our DFT code", "energy_above_hull_meV_per_atom": 170, "magnetic_order": "none"}, "notes_on_the_results": {"notes": ["The remaining notes are on the crystal's structure and ground state.", "Its volume ends 8% smaller than in the measured structure from which it began. The calculation leaves out thermal and zero-point expansion."]}, "run_times": {"this_property": ["Our DFT code, r²SCAN+rVV10 single point with Bader charges (78 atoms, 60 k-points): 28 s on 16 vCPUs (AMD EPYC)."]}}